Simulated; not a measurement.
{"formula": "MnS3O9", "space_group": "Cc", "property": "band gap and magnetic moments under pressure", "method": {"name": "r²SCAN+U (U = 1.7 eV on Mn), from cells of slightly less and more volume with the shape and atoms relaxed, at 0 K", "program": "dft", "known_error": "In our tests of r²SCAN on nine mostly stiff crystals without moments, the gap's dE/d ln V was on average 1.0 eV from the measured one and its dE/dP 7 meV per GPa, though a soft crystal's error per GPa can be many times that, and those tests say nothing of a magnet's slopes."}, "notes": ["The remaining notes are on the crystal's structure and ground state.", "In our tests on oxides of divalent Mn or Ni, the gap in r²SCAN with a U was mostly too narrow, by up to 1.8 eV.", "r²SCAN+U can choose the wrong magnetic order, or give one to a crystal that really has none."], "caution": "Some of these results are doubtful; see the notes after them.", "structure": {"cell": {"a": 15.583, "b": 7.318, "c": 9.073, "beta": 132.54}, "sites": [["Mn", "4a", 0, 0.2572, 0], ["S", "4a", 0.145, 0.4371, 0.8723], ["S", "4a", 0.2619, -0.0082, 0.8761], ["S", "4a", 0.3827, 0.436, 0.6676], ["O", "4a", 0.0468, 0.4455, 0.2202], ["O", "4a", 0.1232, 0.3341, 0.9813], ["O", "4a", 0.1415, 0.0675, 0.244], ["O", "4a", 0.2423, 0.4129, 0.5359], ["O", "4a", 0.1918, 0.3337, 0.806], ["O", "4a", 0.319, 0.0377, 0.3026], ["O", "4a", 0.4339, 0.3117, 0.8287], ["O", "4a", 0.4083, 0.3704, 0.2207], ["O", "4a", 0.3917, 0.3868, 0.5226]], "relaxed_in": "r²SCAN+U (U = 1.7 eV on Mn)", "starting_structure": "a calculated one from the Alexandria database"}, "values": {"gap_slope_with_pressure_meV_per_GPa": null, "gap_slope_with_log_volume_eV": null, "least_direct_gap_slope_with_log_volume_eV": null, "log_moment_slope_with_log_volume": null, "hydrostatic_bulk_modulus_GPa": null}, "ground_state": {"method": "r²SCAN+U", "program": "dft", "energy_above_hull_meV_per_atom": 35, "band_gap_eV": 2.04, "magnetic_order": "antiferromagnetic"}, "notes_on_the_results": {"notes": ["Under pressure the structure rearranges, with atoms moving by up to 0.14 Å, so the numbers that follow may be far off, and don't count as results. With 2% less and more volume (steps of 0.02 in ln V), and the shape and atoms relaxed, in the same magnetic order, the pressure changes by +0.19 and −0.32 GPa, which is a bulk modulus of 12.9 GPa. Each 1% of volume changes a by −0.12%, b by 0.04% and c by 0.72%, and the angles too. The r²SCAN+U gap changes by +129 meV when squeezed and by −40 meV when stretched. Those make no single slope. The squeezed side alone gives a dE/d ln V of −6.45 eV and the stretched side −1.98, and neither counts as a result. The least direct gap changes by +127 meV when squeezed and by −40 meV when stretched. Those make no single slope. The squeezed side alone gives a dE/d ln V of −6.33 eV and the stretched side −2.01, and neither counts as a result. The integral of the spin density's size, which is 0.38 μB per atom, changes by −0.01% when squeezed and by +0.02% when stretched, so d ln m/d ln V is 0.01.", "The remaining notes are on the crystal's structure and ground state.", "The crystal's relaxation moved far from the starting structure.", "Started from a learned potential's guess instead, DFT relaxes the crystal into another form, with space group Cc and 14.01 Å³ per atom, which is 11 meV per atom lower, and which the energy above the hull doesn't count."]}, "run_times": {"this_property": ["r²SCAN+U relaxation in a fixed cell, 9 runs (26 atoms, 100 k-points, spin-polarised): from 2.1 min (6 steps) to 3.9 min (10 steps) on 16 vCPUs (AMD EPYC), summing to 29 min.", "r²SCAN+U single point with band energies, 3 runs (26 atoms, 100 k-points, spin-polarised): from 61 s to 73 s (both of those: bands at 81 k-points) on 16 vCPUs (AMD EPYC), summing to 3.3 min.", "Together these used 8.7 vCPU-hours."]}}